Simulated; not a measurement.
{"formula": "Sr4Pd", "space_group": "I4/mmm", "property": "orbital make-up of the electronic states", "method": {"name": "r²SCAN+rVV10, with Löwdin's projections of the states", "program": "our DFT code", "known_error": "In our tests on 61 crystals, our DFT code and VASP agreed within 0.05 eV on a centre and 1 point on a share nine times in ten, but another choice of orbitals often changes a share by 10 to 60% of itself, and typically moves a centre by 0.1 eV, or by 0.3 for an early metal's d and 0.7 for a metal's p."}, "notes": ["Our DFT code projects the states on free atoms' orbitals, made orthogonal by Löwdin's method, and our own script averages over energy, so counts and shares are approximate.", "A shell's centre is the mean energy of the middle 80% of its filled states, over all its element's atoms, and its marks are the means around their 10% and 90% points. Its count includes its share of the bonds, so a formally empty shell has one too.", "Energies are from the Fermi level, and states are counted down to −12 eV. A shell may have gaps between its marks, so its centre is a mean and needn't be a level. Weight in a distant band can pull a mark far out, and the centre too.", "Densities of states are of both spins, and are converged to about 5%, except beside narrow peaks and in dips. Those at the Fermi level are averaged over about 0.1 eV, so beside a steep edge they take in its tail.", "The rest of the states lies in shells that aren't named, such as most elements' outer s, or in no orbital, as between the atoms. Most metals' empty p shells aren't projected on, so their neighbours' counts and shares take in part of that weight.", "The empty d shell of Sr is projected on for the shares, and not for the counts.", "The d shell of Sr is wide enough to take in part of the neighbours' states, so its weight at the Fermi level can be too high."], "values": {"filled_shells": {"Pd 4d": {"electrons_per_atom": 9.7, "centre_eV": -2.98, "lower_mark_eV": -3.1, "upper_mark_eV": -2.8}}, "states_at_the_fermi_level_per_eV_per_atom": 0.72, "mean_states_per_eV_per_atom_in_ranges_from_the_fermi_level": {"−1.5 to 0 eV": 0.66, "−0.3 to 0 eV": 0.89, "0 to 0.3 eV": 0.43, "0 to 1.5 eV": 1.18}, "shares_at_the_fermi_level_percent": {"Sr 4d": 72, "Pd 4d": 1, "the rest": 27}, "states_at_the_fermi_level_per_eV_per_atom_of_its_element": {"Sr 4d": 0.65, "Pd 4d": 0.045}}, "structure": {"cell": {"a": 6.069, "c": 12.283}, "sites": [["Sr", "4c", 0, 0.5, 0], ["Sr", "4e", 0, 0, 0.243], ["Pd", "2a", 0, 0, 0]], "relaxed_in": "r²SCAN+rVV10", "starting_structure": "a calculated one from the Open Quantum Materials Database"}, "ground_state": {"method": "r²SCAN+rVV10", "program": "our DFT code", "energy_above_hull_meV_per_atom": 7, "magnetic_order": "none"}, "notes_on_the_results": {"notes": ["Within 1.5 eV of the Fermi level the density of states, per eV and atom and averaged over about 0.1 eV, is highest (1.72) at +1.30 eV. Within 1.5 eV of the Fermi level it is lowest (0.42) at +0.20 eV."]}, "run_times": {"this_property": ["Our DFT code, r²SCAN+rVV10 single point with density of states, 2 runs (5 atoms, 7×7×7 k-mesh, 12×12×12 k-mesh for the density of states): 14 to 22 s each on 16 vCPUs (AMD EPYC).", "Of these, the runs added for the analysis of the shells (methods run: r²SCAN+rVV10) used 5.9 vCPU-minutes.", "Of these, the runs added for the analysis of the Fermi level (methods run: r²SCAN+rVV10) used 3.7 vCPU-minutes.", "A calculation may also rest on runs that weren't added for it."]}}